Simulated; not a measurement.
{"formula": "Zn8TeSe7", "space_group": "F-43m", "property": "electric field gradients and quadrupole couplings", "method": {"name": "r²SCAN", "program": "dft", "known_error": "In our tests on 74 crystals, 83 quadrupole couplings of various elements lay typically 10% from the measured ones, and within 25% four times in five, though small ones can be far off."}, "notes": ["The gradients are for atoms at rest. Vzz is the tensor's principal value of largest size. A coupling is the size of eQVzz/h, for the isotope's tabulated quadrupole moment Q (Stone, IAEA, INDC(NDS)-0833, 2021). A site's number counts its element's sites in the structure's order.", "Spin–orbit coupling is left out, which can move the gradients at and beside Te. In our tests it moved some heavy elements' by next to nothing, and Bi's in Bi₂Se₃ by over half.", "The remaining notes are on the crystal's structure and ground state.", "The gap in r²SCAN is typically 20 to 30% too narrow, by our tests.", "With spin–orbit coupling a gap in r²SCAN is usually too narrow, so it needn't be nearer the real one than the gap without."], "values": {"sites": {"Zn1": {"Vzz_1e21_V_per_m2": 0.0}, "Zn2": {"Vzz_1e21_V_per_m2": -0.051, "asymmetry": 0.0, "Vzz_axis": "along ⟨111⟩ (towards a neighbouring Se)", "isotope": "67Zn", "quadrupole_coupling_size_MHz": 0.15, "highest_NQR_line_MHz": 0.045}, "Te": {"Vzz_1e21_V_per_m2": 0.0}, "Se1": {"Vzz_1e21_V_per_m2": 0.0}, "Se2": {"Vzz_1e21_V_per_m2": -3.3, "asymmetry": 0.47}}}, "structure": {"cell": {"a": 11.449}, "sites": [["Zn", "16e", 0.1299, 0.1299, 0.1299], ["Zn", "16e", 0.6247, 0.6247, 0.6247], ["Te", "4a", 0, 0, 0], ["Se", "4b", 0.5, 0.5, 0.5], ["Se", "24g", 0.5005, 0.25, 0.25]], "relaxed_in": "r²SCAN", "starting_structure": "an ordered model of a disordered alloy, made by putting other elements into a structure from the Materials Project or the Crystallography Open Database and relaxing it with the learned potential PET-OMat"}, "ground_state": {"method": "r²SCAN", "program": "dft", "energy_above_hull_meV_per_atom": 13, "magnetic_order": "none"}, "notes_on_the_results": {"notes": ["At Zn1, Vzz is under 0.005 in size, and is counted as zero."]}, "run_times": {"this_property": ["r²SCAN single point with electric field gradients (16 atoms, 5×5×5 k-mesh): 17 s on 4 vCPUs (AMD EPYC)."]}}